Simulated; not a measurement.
{"formula": "Y2AuZn16", "space_group": "R3m", "property": "relaxed structure and formation energy", "method": {"name": "r²SCAN", "program": "dft", "known_error": "On alloys and other crystals with few anions or none in our tests, it missed measured formation enthalpies by 0.05 eV per atom and volumes by 1.5% on average. Its competing phases and elements may have used any of our builds. Put on one zero, their energies agreed within 0.13 meV per atom in nine of ten, but about one magnetic run in fifty ended in another state."}, "notes": ["A learned potential took the relaxation's first steps, and DFT finished it. No distortion of lower symmetry was looked for, except any that an order of spins or orbitals brings, so the crystal may be unstable against one.", "The values with spin–orbit coupling rest on a further run, with no atom moved. All the others leave it out.", "The hull is built from a list of measured and predicted phases of these elements, in the same method. Most of those were relaxed by a learned potential and then loosely by DFT, which in a few left the potential's cell as it was.", "In our tests the cohesive energies of 22 transition metals missed by 0.4 eV per atom on average, and a compound carries its elements' errors in proportion.", "The states at the Fermi level are averaged over about 0.1 eV.", "A label such as Y1 counts that element's sites, in the structure's order.", "The formation energy is relative to hcp Y (ferromagnetic in r²SCAN, unlike the real metal; the moments lower that metal by about 40 meV per Y atom), fcc Au and hcp Zn.", "Our list of phases has no other structure of this formula, so none was compared."], "structure": {"cell": {"a": 8.884, "c": 13.017}, "sites": [["Y", "3a", 0, 0, 0], ["Y", "3a", 0, 0, 0.325], ["Au", "3a", 0, 0, 0.5609], ["Zn", "3a", 0, 0, 0.7657], ["Zn", "9b", 0.1619, 0.8381, 0.1499], ["Zn", "9b", 0.1683, 0.8317, 0.4961], ["Zn", "9b", 0.171, 0.829, 0.8427], ["Zn", "18c", 0.0378, 0.3708, 0.3292]], "relaxed_in": "r²SCAN", "before_relaxation": {"source": "a calculated one from the Alexandria database", "space_group": "R3m", "cell": {"a": 9.001, "c": 13.209}, "sites": [["Y", "3a", 0, 0, 0], ["Y", "3a", 0, 0, 0.3269], ["Au", "3a", 0, 0, 0.5612], ["Zn", "3a", 0, 0, 0.7664], ["Zn", "9b", 0.1613, 0.8387, 0.1495], ["Zn", "9b", 0.1682, 0.8318, 0.497], ["Zn", "9b", 0.1721, 0.8279, 0.8448], ["Zn", "18c", 0.0362, 0.3692, 0.3301]]}}, "values": {"formation_energy_eV_per_atom": -0.306, "energy_above_hull_meV_per_atom": 0, "cohesive_energy_eV_per_atom": 2.16, "band_gap_eV": 0.0, "states_at_fermi_level_per_eV_per_atom": 0.26, "unenhanced_sommerfeld_coefficient_mJ_per_K2_per_mol_of_atoms": 0.61, "density_g_per_cm3": 7.95, "volume_Å3_per_atom": 15.61, "magnetic_order": "none", "formation_energy_with_spin_orbit_eV_per_atom": -0.309, "band_gap_with_spin_orbit_eV": 0.0, "states_at_fermi_level_with_spin_orbit_per_eV_per_atom": 0.26, "dimensions_of_bonding": 3, "is_polar": true, "nearest_neighbours_Å": {"Zn–Zn": 2.52, "Au–Zn": 2.67, "Y–Zn": 3.05, "Y–Au": 3.07}, "neighbours": {"Y1": "19 Zn at 3.05 to 3.39 Å", "Y2": "1 Au at 3.07 Å and 18 Zn at 3.14 to 3.41 Å", "Au": "13 Zn at 2.67 to 2.94 Å and 1 Y at 3.07 Å", "Zn1": "1 Au at 2.67 Å, 12 Zn (3 at 2.67, 3 at 2.82 and 6 at 2.95 Å) and 1 Y at 3.05 Å", "Zn2": "8 Zn at 2.52 to 2.71 Å, 1 Au at 2.83 Å and 3 Y (1 at 3.16, 1 at 3.35 and 1 at 3.38 Å) [distorted icosahedron]", "Zn3": "9 Zn at 2.55 to 2.67 Å, 1 Au at 2.72 Å and 2 Y at 3.37 and 3.41 Å [icosahedron]", "Zn4": "9 Zn at 2.52 to 2.82 Å and 3 Y (1 at 3.16, 1 at 3.33 and 1 at 3.39 Å) [distorted icosahedron]", "Zn5": "9 Zn at 2.55 to 2.95 Å, 1 Au at 2.94 Å and 2 Y at 3.14 Å [distorted icosahedron]"}, "lowest_mixture_of_other_formulas": [{"formula": "Y2Zn17", "space_group": "R-3m", "share_of_atoms": 0.826, "formation_energy_eV_per_atom": -0.283, "structure_is_from": "the Materials Project"}, {"formula": "YAu2Zn3", "space_group": "P6/mmm", "share_of_atoms": 0.11, "formation_energy_eV_per_atom": -0.538, "structure_is_from": "OQMD"}, {"formula": "AuZn3", "space_group": "Pm-3n", "share_of_atoms": 0.064, "formation_energy_eV_per_atom": -0.18, "structure_is_from": "the Materials Project"}], "energy_above_that_mixture_meV_per_atom": -2}, "notes_on_the_results": {"notes": ["The relaxed crystal is itself among the listed phases, one from Alexandria.", "No lower state came from starting with parallel or opposed spins."]}, "run_times": {"relaxation_and_ground_state": ["The learned potential PET-MAD, first guess at the structure, which DFT may not use (19 atoms): 11 s on 4 vCPUs (Intel Xeon).", "r²SCAN single point, 3 runs (19 atoms): from 20 s (112 k-points, light settings) to 24 s (32 k-points, spin-polarised) on 4 vCPUs (AMD EPYC), summing to 65 s.", "r²SCAN single point, 9 runs: from 9 s (19 atoms, 112 k-points, spin-polarised, light settings) to 58 s (38 atoms, 56 k-points, spin-polarised, light settings) on 16 vCPUs (AMD EPYC), summing to 4.0 min.", "r²SCAN relaxation (19 atoms, 175 k-points, 5 steps): 23 s on 16 vCPUs (AMD EPYC).", "r²SCAN single point with band energies (19 atoms, 175 k-points, bands at 98 k-points): 30 s on 16 vCPUs (AMD EPYC).", "r²SCAN single point with density of states (19 atoms, 80 k-points, 640-point k-mesh for the density of states): 18 s on 16 vCPUs (AMD EPYC).", "r²SCAN+SOC single point with density of states (19 atoms, 80 k-points, 640-point k-mesh for the density of states): 54 s on 16 vCPUs (AMD EPYC).", "Together these used 1.7 vCPU-hours."]}}